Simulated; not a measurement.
{"formula": "SnS2", "space_group": "R-3m", "property": "electronic permittivity and Born charges", "method": {"name": "HSE06 perturbation theory, with the ions held, on the structure from r²SCAN+rVV10", "program": "dft", "known_error": "In our tests of HSE06 on 19 crystals without moments, the electronic permittivity was typically 2% from the measured one, and at worst 35% too low."}, "notes": ["The indices and the reflectance, at normal incidence, hold well below the gap and above the vibrations, and the polarisability is by Clausius and Mossotti's relation. A single permittivity is a mean over directions, and the single index and the reflectance follow from the mean electronic permittivity. The principal indices are listed lowest first, and the birefringence is their spread.", "Tensors have x along a and y in the plane of a and b, and a Born tensor is that of the atom at its site's listed position, with a row for each direction of the field.", "The structure's stability wasn't tested in HSE06.", "The values leave out spin–orbit coupling.", "The remaining notes are on the crystal's structure and ground state.", "A crystal with this formula and space group has been made, but this one began from another, predicted structure, and needn't have the same arrangement of atoms.", "The gap in r²SCAN+rVV10 is typically 20 to 30% too narrow, by our tests."], "caution": "Some of these results are doubtful; see the notes after them.", "values": {"electronic_permittivity": 5.42, "refractive_index": 2.33, "principal_refractive_indices": [1.847, 2.535, 2.535], "birefringence": 0.689, "reflectance_below_the_gap": 0.159, "electronic_polarisability_Å3_per_formula_unit": 11.0, "electronic_permittivity_tensor": [[6.43, 0, 0], [0, 6.43, 0], [0, 0, 3.41]], "born_charges_e": [{"site": "Sn", "mean": 3.74, "tensor": [[4.96, 0, 0], [0, 4.96, 0], [0, 0, 1.3]]}, {"site": "S", "mean": -1.87, "tensor": [[-2.48, 0, 0], [0, -2.48, 0], [0, 0, -0.65]]}]}, "measured": ["Measured on SnS2 (P-3m1): electronic permittivity 7.6 (in the basal plane).", "Measured on SnS2 (P-3m1): electronic permittivity 5.7 (along c, infrared reflectivity).", "Measured on SnS2 (P-3m1): electronic permittivity 5.7 (along c).", "Measured on SnS2 (CdI2 type, P-3m1): refractive index 2.72 (single crystal, at 2100 nm, in the basal plane, 300 K, reflectivity).", "Measured on SnS2 (P-3m1): refractive index 2.85 (in the basal plane).", "Measured on SnS2 (CdI2 type, P-3m1): size of the birefringence 0.69 (single crystal, at 690 nm)."], "structure": {"cell": {"a": 3.651, "c": 20.068}, "sites": [["Sn", "3a", 0, 0, 0], ["S", "6c", 0, 0, 0.4065]], "relaxed_in": "r²SCAN+rVV10", "starting_structure": "a calculated one from the Open Quantum Materials Database"}, "ground_state": {"method": "r²SCAN+rVV10", "program": "dft", "energy_above_hull_meV_per_atom": 26, "magnetic_order": "none"}, "notes_on_the_results": {"notes": ["Those differ slightly, which adds to the error of any difference between the runs, and can by itself fail a check.", "The field's first k-mesh was too coarse, so HSE06's response is from a finer one.", "The remaining notes are on the crystal's structure and ground state.", "The crystal lies 26 meV per atom above another structure of this formula, a measured one (COD 7038079) in space group P-3m1."]}, "run_times": {"this_property": ["HSE06 single point (3 atoms, 64 k-points): 3 s on 16 vCPUs (AMD EPYC).", "HSE06 DFPT permittivity and Born charges with their ground state (3 atoms, 64 k-points): 76 s on 16 vCPUs (AMD EPYC).", "HSE06 DFPT permittivity and Born charges with their ground state (3 atoms, 256 k-points, further k-points of its own for the field's response): 47 s on 16 vCPUs (Intel Xeon).", "Together these used 34 vCPU-minutes."]}}